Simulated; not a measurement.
{"material": "P6/mmm LaZn₅(0001) on P6₃/mmc Zr(0001)", "family": "joints between two conductors", "design": {"substrate": "Zr", "film": "LaZn5", "fit": 1}, "method": "One abrupt interface between two stoichiometric slabs in vacuum, at 0 K, with the film strained to the substrate. Indices are on the axes of each space group's standard setting. Each crystal was relaxed beforehand in r²SCAN+rVV10 in VASP. The learned potential PET-MAD ranked its faces and endings, and with D3 chose the arrangement, and but for magnetic metals and some other magnets set the film's thinning and inner displacements and each slab's far face, which DFT holds as they are. r²SCAN+rVV10 in our DFT code (PAW, 480 eV, dipole correction) relaxed up to 6 Å on each side of the interface, and the same atoms of each slab alone, for up to three pairs of endings. The values are those of the pair with the highest work of separation less the cost of its two cuts, which is the potential's less what the bare slabs gain in DFT.", "check_against_measurements": {"summary": "The works were compared with published values for 30 pairs. The 6 pairs of solid elements, whose values rest on estimated surface energies, were 0.27 J/m² off (root mean square), but the 24 of a metal on a carbide, nitride or boride, mostly measured as liquid drops and then raised by 28% (the median by which the solid metals' calculated surface energies exceed their liquids' measured surface tensions), were 1.3 J/m² too high on average, and their differences hardly beat predicting none (1.15 against 1.26 J/m²). The work functions of 41 faces, nearly all of elements, were 0.31 eV off, and 0.11 eV too low on average. Works between other compounds, and the distance, are unchecked. About a fifth of the library was added after this comparison: most of its magnets, ordered alloys and semimetals, every crystal of over 24 atoms, and those with Pr, Nd or a noble gas.", "properties": {"work of separation": {"bar": "missed, with an error in a change of 1.18 J/m², against a bar of 0.45 and 1.44 for predicting no change", "least_change_taken_as_resolved": "1.45 J/m²"}, "contact potential": {"bar": "missed, with an error in a change of 0.41 eV, against a bar of 0.30 and 0.82 for predicting no change", "least_change_taken_as_resolved": "0.45 eV"}}}, "warnings": ["Nothing tests how far the two crystals would react in time, or whether this interface could be grown. Other faces, endings or oxygen contents can give very different values."], "substrate": {"formula": "Zr", "space_group": "P6_3/mmc", "lattice_lengths_A": [3.236, 3.236, 5.14], "face": "(0001)", "cells_in_the_ending": 1, "outer_planes_before_relaxing": "Zr, Zr at 2.6 Å", "bare_work_function_eV": 4.38}, "film": {"formula": "LaZn5", "space_group": "P6/mmm", "lattice_lengths_A": [5.41, 5.41, 4.183], "face": "(0001)", "cells_in_the_ending": 1, "outer_planes_before_relaxing": "Zn₃, LaZn₂ at 2.1 Å", "on_the_relaxed_bare_face": "each element's outermost atom lies at a depth of 0.0 Å for Zn and 1.9 Å for La", "note": "The lattice lengths are the unstrained crystal's, and the bare levels the strained film's.", "bare_work_function_eV": 4.39}, "fit": "1 cell of LaZn₅(0001) on 3 of Zr(0001), with [2-1-10] along [1-100], in 27.2 Å² and 33 atoms; the film is strained by +3.6% and +3.6% in the plane and −3.5% along its normal", "values": {"work_of_separation_J_per_m2": 3.67, "shortest_distance_across_A": 2.83, "contact_potential_eV": 0.0}, "standard_errors": {}, "definitions": {"work_of_separation_J_per_m2": "The energy to part the interface into two relaxed slabs, with the film still strained.", "shortest_distance_across_A": "The shortest distance between an atom of the substrate and one of the film.", "contact_potential_eV": "The film's work function less the substrate's, on the bare faces that join."}, "search": ["the learned potential PET-MAD, with D3's dispersion, relaxed 32 placings of 2 pairs of endings, and has a work of separation of 3.83 J/m² for this one", "Zr ends, before relaxing and in one cell of its face, in Zr, Zr at 2.6 Å", "LaZn₅ ends, before relaxing and in one cell of its face, in Zn₃, LaZn₂ at 2.1 Å"], "other_endings": ["in the same DFT with LaZn₅ ending in LaZn₂, Zn₃ at 2.1 Å, which ranks 0.87 J/m² behind: contact potential −0.69 eV and work of separation 2.80 J/m², with a bare work function of 3.69 eV for LaZn₅ and Zn–Zr nearest across (its joined cell's furthest atom, of Zn, moved 0.22 Å)"], "bonding": "shortest distance across 2.83 Å (Zn–Zr, the film's atom first); contacts within 1.17 times their covalent radii and 0.7 Å of both atoms' shortest: Zn–Zr 44.1 per nm² at 2.83–3.34 Å, La–Zr 3.7 per nm² at 3.82 Å", "structure": {"cell_A": [[0.0, 5.605, 0.0], [-4.854, -2.803, 0.0], [0.0, 0.0, 35.84]], "symbols": "Zr Zr Zr Zr Zr Zr Zr Zr Zr Zr Zr Zr Zr Zr Zr La Zn Zn Zn Zn Zn La Zn Zn Zn Zn Zn La Zn Zn Zn Zn Zn", "substrate_atoms": 15, "positions_from_the_learned_potential_A": [[-1.63, 0.93, 6.77], [-3.24, 1.87, 9.19], [-1.62, 0.93, 11.8], [-3.31, 1.82, 14.38], [-1.62, 0.93, 16.74], [-3.25, -1.87, 6.77], [-4.85, -0.94, 9.19], [-3.24, -1.87, 11.8], [-4.85, -0.85, 14.38], [-3.24, 3.73, 16.75], [-0.01, 3.74, 6.77], [-1.62, 4.67, 9.19], [-0.0, 3.74, 11.8], [-1.54, 4.62, 14.38], [-4.85, 0.92, 17.35], [-0.0, 3.73, 28.95], [-3.24, 3.73, 29.07], [-1.61, 0.93, 29.07], [-4.85, -1.88, 27.03], [-2.43, -0.47, 27.04], [-2.43, 2.33, 27.04], [-0.0, 3.73, 25.01], [-3.24, 3.73, 25.03], [-1.62, 0.93, 25.03], [-0.0, 0.93, 23.04], [-2.43, -0.47, 23.04], [-2.43, 2.33, 23.04], [-0.0, 3.73, 21.04], [-3.24, 3.72, 21.05], [-1.62, 0.93, 21.06], [-0.0, 0.91, 19.07], [-2.44, -0.47, 19.07], [-2.41, 2.33, 19.07]], "relaxed_positions_A": [[-1.63, 0.93, 6.77], [-3.24, 1.87, 9.19], [-1.62, 0.93, 11.8], [-3.33, 1.82, 14.39], [-1.62, 0.93, 16.73], [-3.25, -1.87, 6.77], [-4.85, -0.94, 9.19], [-3.24, -1.87, 11.8], [-4.86, -0.83, 14.39], [-3.24, 3.73, 16.73], [-0.01, 3.74, 6.77], [-1.62, 4.67, 9.19], [0.0, 3.74, 11.8], [-1.53, 4.62, 14.4], [-4.85, 0.93, 17.25], [0.0, 3.73, 29.1], [-3.24, 3.73, 29.22], [-1.61, 0.93, 29.21], [-4.85, -1.88, 27.18], [-2.43, -0.47, 27.18], [-2.43, 2.33, 27.18], [-0.0, 3.73, 25.15], [-3.24, 3.73, 25.18], [-1.62, 0.93, 25.18], [-0.0, 0.93, 23.12], [-2.43, -0.47, 23.11], [-2.43, 2.33, 23.12], [-0.0, 3.73, 21.07], [-3.24, 3.72, 21.08], [-1.61, 0.93, 21.08], [-0.0, 0.93, 19.05], [-2.42, -0.48, 19.05], [-2.43, 2.33, 19.05]], "largest_force_eV_per_A": 0.015}, "run_times": ["structure search with the learned potential PET-MAD and D3 (33 atoms): 89 s on 16 vCPUs (AMD EPYC).", "r²SCAN+rVV10 relaxation of a slab in our DFT code, 5 runs (15 to 33 atoms): 41 to 107 s each on 16 vCPUs (AMD EPYC, Intel Xeon).", "r²SCAN+rVV10 single point of a slab in our DFT code, 5 runs (15 to 33 atoms): 34 to 147 s each on 16 vCPUs (Intel Xeon)."]}